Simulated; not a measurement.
{"formula": "CaCrF6", "space_group": "Fm-3m", "property": "magnetocrystalline anisotropy and orbital moments", "method": {"name": "r²SCAN with spin–orbit coupling, by second variation with a local stand-in for r²SCAN's exchange–correlation kernel in the spins' response", "program": "dft", "known_error": "On insulators with first-row d³ or high-spin d⁵ ions in our tests, it missed the measured anisotropy by up to 0.35 meV per magnetic atom."}, "notes": ["These values belong to the calculated collinear order, which may well not be the real one, and another order would have others.", "The finest k-mesh has 2,744 points, with 83 empty bands and a smearing of 0.1 eV.", "By its cubic symmetry the crystal has no anisotropy of second order.", "The remaining notes are on the crystal's structure and ground state.", "In our tests on five chlorides and bromides, the gap in r²SCAN with a U was up to 1.5 eV too narrow. We have tested no fluoride, whose gap may be several eV too narrow.", "r²SCAN+U can choose the wrong magnetic order, or give one to a crystal that really has none."], "caution": "Some of these results are doubtful; see the notes after them.", "values": {"anisotropy_constant_MJ_per_m3": null}, "structure": {"cell": {"a": 8.139}, "sites": [["Ca", "4a", 0, 0, 0], ["Cr", "4b", 0.5, 0.5, 0.5], ["F", "24e", 0.276, 0, 0]], "relaxed_in": "r²SCAN+U (U = 1 eV on Cr)", "starting_structure": "a calculated one from the Alexandria database"}, "ground_state": {"method": "r²SCAN+U", "program": "dft", "energy_above_hull_meV_per_atom": 9, "magnetic_order": "ferromagnetic", "kind_of_order_is_decided_in_this_method": false}, "notes_on_the_results": {"notes": ["The cell in which it was calculated lacks the crystal's cubic symmetry, so the constant below is only that cell's error, and isn't given as a value.", "None of the figures below is given as a value, since r²SCAN loses the gap that the crystal has in its ground state.", "Spin–orbit coupling is added to the collinear state by second variation. In r²SCAN the spin moments within atomic spheres are Cr 1.67 μB. This calculation leaves out the U, so its moments and gap differ from the ground state's. The net spin moment gives μ₀M = 0.17 T.", "The easy axis comes out as [1 1 −1]. Spins at right angles to it, along [1 −1 0], cost 0.0091 meV per magnetic atom more, so K = 0.0108 MJ/m³, to within about 0.0042 from the k-points and their smearing. The order has less symmetry than the crystal, and these directions are for one of its domains.", "Orbital moments within atomic spheres, in second variation, with the spins along [1 1 −1] and then along [1 −1 0], and positive where parallel to the atom's spin: Cr −0.129 and −0.128 μB.", "The remaining notes are on the crystal's structure and ground state.", "The crystal lies 9 meV per atom above another structure of this formula, a measured one (COD 1525280) in space group R-3.", "The magnetic order is undecided, since the lowest states are too close to rank with confidence.", "The gap depends on the order: in r²SCAN+U and on the same k-points, another state, with opposed spins and no net moment, has a gap that is 0.12 eV wider."]}, "run_times": {"this_property": ["r²SCAN single point with force-theorem magnetic anisotropy, 2 runs (8 atoms, spin-polarised): 27 s (4×4×4 k-mesh) and 81 s (7×7×7 k-mesh) on 4 vCPUs (Intel Xeon).", "r²SCAN single point with force-theorem magnetic anisotropy (8 atoms, 7×7×7 k-mesh, 14×14×14 k-mesh for the non-self-consistent bands, spin-polarised): 59 s on 16 vCPUs (Intel Xeon).", "pymatgen, Ewald sums of magnetic dipoles: 1 s on 4 vCPUs (Intel Xeon).", "Together these used 23 vCPU-minutes."]}}